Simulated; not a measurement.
{"formula": "AuGe12Si16P3", "space_group": "P1", "property": "refractive index and optical absorption", "method": {"name": "r²SCAN by independent particles, moved to HSE06's gap, without excitons, local fields, phonons or spin–orbit coupling", "program": "dft", "known_error": "In our tests on 54 crystals with direct gaps over 1.2 eV, it missed the refractive index measured below the gap by 3% on average, while Abbe numbers were about a quarter too high, and absorption near the edge was often only half the measured."}, "notes": ["The remaining notes are on the crystal's structure and ground state.", "In an intermetallic compound, boride, carbide or silicide of a transition metal, the gap in r²SCAN can be too wide as well as too narrow."], "caution": "Some of these results are doubtful; see the notes after them.", "values": {"refractive_index_at_long_wavelengths": 3.82, "electronic_permittivity": 14.6, "refractive_index_at_589_nm": 4.36, "refractive_index_at_589_nm_by_polarisation": {"at 19° from c": 4.27, "at 19° from a": 4.34, "at 40° from b": 4.48}, "birefringence_at_long_wavelengths": 0.11, "birefringence_at_589_nm": 0.211, "abbe_number": null, "onset_of_direct_absorption_at_1_per_μm_eV": 0.87, "onset_above_band_gap_eV": 0.41, "onset_of_direct_absorption_at_10_per_μm_eV": 1.81, "direct_absorption_at_589_nm_per_μm": 18, "efficiency_of_an_ideal_solar_cell_0.5_μm_thick_by_direct_absorption_percent": 10.0}, "structure": {"cell": {"a": 6.746, "b": 10.312, "c": 10.318, "alpha": 81.79, "beta": 83.81, "gamma": 71.05}, "sites": [["Au", "1a", 0.0025, 0.0001, -0.0016], ["Ge", "1a", 0.3565, 0.8027, 0.343], ["Ge", "1a", 0.359, 0.6727, 0.7195], ["Ge", "1a", 0.3691, 0.29, 0.8486], ["Ge", "1a", 0.4895, 0.1846, 0.4176], ["Ge", "1a", 0.4971, 0.5624, 0.2954], ["Ge", "1a", 0.5029, 0.0498, 0.7939], ["Ge", "1a", 0.8637, 0.3545, 0.6553], ["Ge", "1a", 0.8649, 0.6155, 0.9112], ["Ge", "1a", 0.8811, 0.9842, 0.7858], ["Ge", "1a", 0.9808, 0.3756, 0.8658], ["Ge", "1a", 0.9876, 0.1196, 0.5964], ["Ge", "1a", 0.9906, 0.5025, 0.4829], ["Si", "1a", 0.361, 0.5525, 0.0918], ["Si", "1a", 0.3615, 0.0432, 0.5917], ["Si", "1a", 0.365, 0.1708, 0.2078], ["Si", "1a", 0.3664, 0.4212, 0.468], ["Si", "1a", 0.4885, 0.4334, 0.6723], ["Si", "1a", 0.4943, 0.8134, 0.5468], ["Si", "1a", 0.5002, 0.3178, 0.0473], ["Si", "1a", 0.5056, 0.9322, 0.1678], ["Si", "1a", 0.8647, 0.7353, 0.5346], ["Si", "1a", 0.8667, 0.1077, 0.3917], ["Si", "1a", 0.8702, 0.8585, 0.1607], ["Si", "1a", 0.8753, 0.479, 0.2786], ["Si", "1a", 0.9797, 0.8725, 0.3621], ["Si", "1a", 0.9799, 0.7556, 0.7336], ["Si", "1a", 0.9869, 0.6295, 0.1172], ["Si", "1a", 0.9895, 0.2511, 0.2258], ["P", "1a", 0.374, 0.9175, 0.9732], ["P", "1a", 0.4883, 0.6941, 0.9272], ["P", "1a", 0.8609, 0.2372, 0.0348]], "relaxed_in": "r²SCAN", "starting_structure": "a calculated one from the Open Quantum Materials Database"}, "ground_state": {"method": "r²SCAN", "program": "dft", "energy_above_hull_meV_per_atom": 72, "magnetic_order": "none"}, "notes_on_the_results": {"notes": ["Every transition is moved up by 0.35 eV, which makes the least direct gap 0.64 eV, as in HSE06. The band gap in HSE06 is 0.47 eV, and without phonons nothing is absorbed between the two.", "The transition across r²SCAN's least direct gap, at Γ, is weak: its Kane energy 2|p|²/m is 0.08 eV, as a mean over polarisations. The first transition at that point whose mean Kane energy is 1 eV or more lies 1.13 eV higher.", "Some polarisation reaches 1 per μm at 0.82 eV, and at 0.94 eV all of them do, a spread of 0.12 eV. The first polarisation lies at 36° from b and the last at 35° from b, 67° apart.", "Up to 8 eV, the mean ε₂, smoothed by 0.1 eV, has a peak of 26 at 4.4 eV.", "Light of 589 nm lies above the direct gap, so the index there is the real part of a complex one, which we haven't tested and which can change fast with the wavelength. The mean index rises by 0.0184 from 656 to 486 nm, for an Abbe number of 181.9, which doesn't count, since the crystal absorbs at or near those wavelengths.", "Sunlight (AM1.5G) offers 66.8 mA/cm² above the band gap of 0.47 eV, of which a film 500 nm thick on a mirror, with no reflection at its front, absorbs 52.6 by direct transitions. With only the radiative loss of a perfect absorber with that gap, a film's efficiency would be 10.0%. That is as uncertain as the absorption near the edge.", "The shift exceeds the gap that it corrects, so the strength of the absorption near the edge is uncertain. Local fields, which are strong in a molecule or a molecular ion, would lower the index most along its bonds, and can halve the birefringence. If p, d or f levels of Au form a band edge, spin–orbit coupling mixes them, which can brighten a weak or forbidden transition, though not one that parity forbids, and can shrink the spread between polarisations.", "The onsets share the error of HSE06's gap. In our tests on 27 semiconductors to which it gave under 1 eV, HSE06 missed the measured gap by 0.2 eV on average.", "The remaining notes are on the crystal's structure and ground state.", "The ground state's band edges weren't searched for again with spin–orbit coupling, so its gap with that may be too wide."]}, "run_times": {"this_property": ["HSE06 single point with band energies, 2 runs (32 atoms, 16 k-points, bands at 7 k-points): 63 to 71 s each on 32 vCPUs (AMD EPYC).", "r²SCAN single point with independent-particle optics (32 atoms, 60 k-points, 30-point k-mesh for the optics, 260 bands, k·p interpolation between the k-points): 1.9 min on 16 vCPUs (AMD EPYC).", "r²SCAN single point with independent-particle optics (32 atoms, 60 k-points, 1 k-point for the optics, 39 empty bands): 71 s on 16 vCPUs (AMD EPYC).", "Together these used 2.0 vCPU-hours."]}}